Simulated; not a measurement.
{"step": "Ru(acac)3* + O* → Ru(CH3C(O)CHC(CH2)O)(acac)2* + OH*", "abbreviations": {"acac": "acetylacetonate, C5H7O2"}, "face": "Ru(0001)", "about": "Part of a network of reactions for the thermal atomic layer deposition of Ru on itself. The slab was cut from the crystal at rev-vdW-DF2's lattice (a = 2.711, c = 4.276 Å), and is 6.4 Å thick, with its lowest 50% of atoms held. In rev-vdW-DF2's tests of this slab with Cl, CO and an adatom, a finer k-mesh than the energies' moved an energy of adsorption by up to 0.01 eV (0.5%), a wider cell (where the site was the same) by 0.01 eV (0.6%), and more held layers by 0.07 eV (3.3%), where the percentages are of those energies' mean size.", "method": "Plane-wave PAW DFT in our DFT code. rev-vdW-DF2 made the structures and vibrations, from starts that learned potentials proposed, and r²SCAN+rVV10, optB88-vdW and RPBE are single points on those structures. optB88-vdW is close kin to rev-vdW-DF2, so their agreement shows little, and RPBE has no dispersion, so it binds large fragments too weakly. A star marks what is adsorbed. Each fragment is alone in its cell on a clean face, where a film that grows is crowded and rough. Energies are electronic, with no zero-point energy unless they say so. The slab is Ru100, with its lowest 50 atoms held, in a cell of 1.59 nm² by 27.5 Å, with a dipole correction. Its k-mesh is 2×2 shifted for structures and 3×3 shifted for energies, which are extrapolated from a Gaussian smearing of 0.2 eV. Each energy had a search for lower electronic states. rev-vdW-DF2's also tested for a magnet, and the other methods have spin only where it found one. Wavenumbers are with the slab held still, so by the reduced mass the stretch of a bond to one of its atoms is too low, by up to about half where that atom is much the lighter. Reactants and products are each at their lowest found, and apart, from runs that aren't among those timed here. For a metal complex that any cycle doses, a whole silane, H2, O2, O3 and N2O, that is only among the forms in which it lands from the gas. Atoms count as bonded within 1.22 times the sum of their covalent radii plus 0.1 Å, and hollows of different stacking aren't told apart.", "search": "The learned potential PET-MAD began 18 scans and 40 guesses with the bonds half made, and refined the lowest, which it also tried at 24 other places. Another learned potential climbed from 32 copies of the lowest tops. DFT tried 2 of the lowest paths, and a lower one may exist. Moves between sites and conformers are taken to be faster than the step. One calculator jumped between all these structures, which is the likely cause of any warning on its trajectory's energy.", "known_errors": ["Against 15 barriers of small molecules on Ru, Rh, Ir and NiAl, derived from measurements (three are those of functionals that match molecular beams, one of them RPBE), the mean absolute error was 0.41 eV (46% of the mean size) in rev-vdW-DF2, 0.50 (55%) in r²SCAN+rVV10, 0.35 (39%) in optB88-vdW and 0.16 (18%) in RPBE. On average rev-vdW-DF2 put the 7 from the gas 0.56 eV (77%) too low, the 5 splittings on the surface 0.29 eV (31%) too low and the 3 recombinations 0.28 eV (22%) too high. In rev-vdW-DF2, 29 differences between them of over 0.2 eV (0.87 on average) were 58% off, and 86% had the right sign. So rev-vdW-DF2 missed our pass mark (0.2 eV and 25%, with differences under 50% off and 85% right in sign). RPBE met it. Trends between faces are barely tested. No measured case had a halogen, a precursor or a large ligand, or was on Mo or a silicide.", "In all 26 whole reactions that were checked against tabulated enthalpies (of metal halides, carbonyls and RuO₄), all four methods put the way from the gaseous precursor to the film too far uphill, by a mean 1.6 to 1.9 eV a molecule (47% to 57% of the mean size). Their spread doesn't show this error, and how it's shared among the steps is unknown.", "A random 162 steps were searched again on PET-MAD alone, about three times as hard and from another seed. In rev-vdW-DF2 its top was over 0.1 eV lower (about 14% of a typical barrier) in 24, and that much higher in 11. Only 10 of the lower ones were converged saddles that lead to the products, and those were at most 0.5 eV lower.", "As a test of the program alone, VASP made r²SCAN+rVV10 single points on the same structures for 1099 steps of smaller fragments without spin. Its barriers differed from our DFT code's by a mean 0.004 eV (0.6% of their mean size), and by at most 0.03."], "outcome": "The top is a saddle that was converged on DFT's forces, with a negative curvature along its mode. DFT relaxations from its two sides gave the structures before and after it. Those could stop at 0.05 eV/Å, so either may be a shelf and no true minimum.", "top_above_the_reactants_eV": {"rev-vdW-DF2": 1.26, "r²SCAN+rVV10": 1.28, "optB88-vdW": 1.26, "RPBE": 1.16, "range": "0.12 eV, 10% of their mean size (0.02 eV without RPBE)"}, "reaction_energy_eV": {"rev-vdW-DF2": -1.04, "r²SCAN+rVV10": -1.44, "optB88-vdW": -0.81, "RPBE": 0.28, "range": "1.72 eV, 193% of their mean size (0.63 eV without RPBE)", "signs": "differ, but only by RPBE's"}, "rates": {"about": "By transition-state theory, at kT/h over the highest in free energy of the top and the two sides, with no tunnelling, diffusion or count of equivalent paths. Where two fragments meet, a constant is per site, and is to be multiplied by both coverages. The adsorbate's atoms vibrate harmonically on a rigid slab, with imaginary modes and those under 50 cm⁻¹ raised to that, which understates the entropy of what is loosely bound.", "°C": [200, 300, 400], "forward": {"rev-vdW-DF2_zero_point_change_to_the_top_eV": -0.13, "rev-vdW-DF2_prefactor_over_the_top_at_300_°C_per_s": "4.1e+12", "log10_rate_constant_per_s": {"rev-vdW-DF2": [0.5, 2.7, 4.2], "r²SCAN+rVV10": [0.4, 2.5, 4.1], "optB88-vdW": [0.5, 2.7, 4.2], "RPBE": [1.6, 3.6, 4.9], "range": [1.2, 1.1, 0.8], "range_without_RPBE": [0.1, 0.2, 0.1]}}, "backward": {"rev-vdW-DF2_zero_point_change_to_the_top_eV": -0.01, "rev-vdW-DF2_prefactor_over_the_top_at_300_°C_per_s": "2.9e+13", "log10_rate_constant_per_s": {"rev-vdW-DF2": [-10.9, -6.7, -3.7], "r²SCAN+rVV10": [-15.4, -10.4, -6.8], "optB88-vdW": [-8.4, -4.6, -2.0], "RPBE": [4.2, 5.8, 6.9], "range": [19.6, 16.2, 13.7], "range_without_RPBE": [7.0, 5.8, 4.8]}}}, "in_rev-vdW-DF2": {"apart": {"Ru(acac)3*": "Ru to 1 Ru; C to 1 Ru (×5); O to 1 Ru (×3)", "O*": "O to 3 Ru", "Ru(CH3C(O)CHC(CH2)O)(acac)2*": "Ru to 2 Ru; C to 1 Ru (×6); O to 1 Ru (×5); H to 1 Ru", "OH*": "O to 3 Ru"}, "along_the_path": {"before": {"eV_against_the_top_on_the_structures_mesh": -0.88, "parting_C11–H14_Å": 1.09, "forming_H14–O44_Å": 2.16, "bonded": "C to 1 Ru (×6); H to 1 Ru; O to 1 Ru (×3); O to 3 Ru"}, "top": {"eV_against_the_top_on_the_structures_mesh": 0.0, "parting_C11–H14_Å": 1.44, "forming_H14–O44_Å": 1.16, "bonded": "C to 1 Ru (×4); O to 1 Ru (×3); O to 3 Ru"}, "after": {"eV_against_the_top_on_the_structures_mesh": -0.07, "parting_C11–H14_Å": 1.82, "forming_H14–O44_Å": 1.01, "bonded": "Ru to 1 Ru; C to 1 Ru (×4); O to 1 Ru (×3); O to 3 Ru"}}, "at_the_top": {"bonds_to_the_slab_Å": {"C6–Ru(s)": [2.23], "O7–Ru(s)": [2.04], "C8–Ru(s)": [2.23], "O15–Ru(s)": [2.18], "C34–Ru(s)": [2.15], "O35–Ru(s)": [2.02], "C36–Ru(s)": [2.24], "O44–Ru(s)": [2.08, 2.1, 2.11]}, "own_bonds_Å": {"C2–C6": 1.51, "Ru1–O7": 2.07, "C6–O7": 1.39, "C6–C8": 1.45, "C8–C10": 1.46, "C10–C11": 1.4, "Ru1–O15": 2.12, "C10–O15": 1.35, "C16–C20": 1.51, "Ru1–O21": 2.02, "C20–O21": 1.28, "C20–C22": 1.41, "C22–C24": 1.4, "C24–C25": 1.5, "Ru1–O29": 2.01, "C24–O29": 1.29, "C30–C34": 1.52, "Ru1–O35": 2.08, "C34–O35": 1.41, "C34–C36": 1.5, "C36–C38": 1.45, "C38–C39": 1.5, "Ru1–O43": 2.02, "C38–O43": 1.27, "H14–O44": 1.16}, "bader_charge_e": -1.75, "bader_charges_e": {"Ru1": 1.45, "C2": 0.01, "C6": 0.42, "O7": -1.01, "C8": -0.11, "C10": 0.59, "C11": -0.15, "O15": -1.08, "C16": 0.02, "C20": 0.74, "O21": -1.06, "C22": -0.05, "C24": 0.72, "C25": 0.02, "O29": -1.07, "C30": 0.03, "C34": 0.36, "O35": -0.98, "C36": -0.18, "C38": 0.77, "C39": 0.01, "O43": -1.07, "O44": -1.0}, "work_function_eV": {"clean": 5.29, "with_it": 3.82}, "d_band_centre_of_the_bonded_atoms_when_clean_eV": -1.46, "largest_move_of_a_slab_atom_Å": 0.16, "wavenumbers_cm-1": "1005i 29 52 58 68 80 82 86 95 97 104 116 140 165 173 178 182 191 202 220 231 232 240 247 255 257 259 275 276 290 296 303 309 318 365 369 386 400 426 427 434 437 447 462 513 534 547 568 576 587 598 600 617 631 644 666 674 684 763 783 790 830 855 883 904 930 932 939 958 959 976 980 994 1000 1001 1010 1015 1018 1019 1071 1082 1132 1154 1157 1182 1193 1216 1256 1266 1289 1310 1337 1340 1341 1346 1348 1354 1387 1394 1402 1409 1414 1417 1420 1421 1425 1437 1447 1464 1508 1520 1528 2628 2675 2899 2920 2922 2949 2952 2979 2980 3001 3006 3010 3015 3021 3023 3045 3049 3049 3113 3115", "structure_Å": "Ru1 0.00 0.00 2.92; C2 4.04 0.51 2.70; H3 3.80 0.10 3.70; H4 4.79 1.30 2.78; H5 4.50 -0.35 2.15; C6 2.75 1.00 2.08; O7 1.85 -0.05 1.99; C8 2.34 2.36 2.32; H9 3.10 2.99 2.81; C10 0.97 2.74 2.67; C11 0.66 3.84 3.46; H12 1.47 4.35 3.99; H13 -0.33 3.83 3.94; H14 0.31 4.75 2.41; O15 -0.05 1.99 2.20; C16 -2.92 1.09 5.89; H17 -3.46 0.14 5.93; H18 -3.50 1.76 5.24; H19 -2.86 1.52 6.90; C20 -1.55 0.87 5.29; O21 -1.58 0.30 4.15; C22 -0.40 1.26 5.99; H23 -0.53 1.70 6.97; C24 0.91 1.10 5.52; C25 2.08 1.50 6.38; H26 2.75 0.64 6.52; H27 1.76 1.88 7.36; H28 2.66 2.28 5.86; O29 1.25 0.62 4.38; C30 -3.06 -2.40 3.10; H31 -3.91 -1.71 2.98; H32 -2.60 -2.22 4.10; H33 -3.44 -3.43 3.05; C34 -2.02 -2.17 2.01; O35 -1.65 -0.80 1.95; C36 -0.86 -3.11 1.99; H37 -1.22 -4.18 2.05; C38 0.22 -2.96 2.95; C39 1.03 -4.15 3.38; H40 2.10 -3.89 3.41; H41 0.88 -5.01 2.71; H42 0.71 -4.43 4.40; O43 0.46 -1.87 3.56; O44 0.07 5.26 1.39; Ru(s) 2.82 2.14 0.16; Ru(s) 1.48 -0.24 -0.01; Ru(s) 0.05 2.11 0.03; Ru(s) -2.64 -2.56 0.00; Ru(s) -1.28 -0.23 0.04; Ru(s) 0.12 -2.66 0.03; Ru(s) -1.31 4.47 0.03; Ru(s) 1.47 4.50 0.01; Ru(s) 0.10 6.87 0.05"}}, "notes": ["Ru(acac)3* is taken as it lands from the gas, with no full bond from its Ru to the slab. A form with one may be much lower, and may be the one in which it lands on another face.", "Whatever has over nine atoms other than H is in a wider cell than the rest. Each energy is taken against its own cell's clean slab."], "run_times": ["a search for a fragment's poses with the learned potential PET-MAD (143 atoms): 813 s on 16 vCPUs (AMD EPYC).", "a search for a step's saddles with the learned potential PET-MAD (144 atoms): 2,466 s on 16 vCPUs (AMD EPYC).", "rev-vdW-DF2 search for a saddle and its ends in our DFT code, with the learned potential PET-MAD choosing the steps, 2 runs (144 atoms): 1,449 to 6,855 s each on 16 vCPUs (AMD EPYC).", "rev-vdW-DF2 relaxation of a slab in our DFT code (100 atoms): 82 s on 16 vCPUs (AMD EPYC).", "rev-vdW-DF2 single point on a slab in our DFT code, with a search for lower electronic states, 2 runs (100 atoms): 43 to 1,062 s each on 16 vCPUs (AMD EPYC).", "r²SCAN+rVV10 single point on a slab in our DFT code, with a search for lower electronic states, 2 runs (100 to 144 atoms): 330 to 866 s each on 16 vCPUs (AMD EPYC).", "optB88-vdW single point on a slab in our DFT code, with a search for lower electronic states, 2 runs (100 to 144 atoms): 94 to 307 s each on 16 vCPUs (AMD EPYC).", "RPBE single point on a slab in our DFT code, with a search for lower electronic states, 2 runs (100 to 144 atoms): 73 to 143 s each on 16 vCPUs (AMD EPYC).", "searches for saddles and their ends with a learned potential, and not DFT (144 atoms): 24 s on one shared H100.", "rev-vdW-DF2 single point on a slab in our DFT code, with a search for lower electronic states (144 atoms): 651 s on 32 vCPUs (AMD EPYC).", "a run of our DFT code that needed more memory, 8 runs (144 atoms): 466 to 1,713 s each on 16 vCPUs (AMD EPYC).", "rev-vdW-DF2 force constants of an adsorbate by finite differences in our DFT code, 8 runs (144 atoms): 1,487 to 2,302 s each on 32 vCPUs (AMD EPYC)."]}